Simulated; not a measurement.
{"formula": "HgCd5Cl12", "space_group": "C2/m", "property": "electric field gradients and quadrupole couplings", "method": {"name": "r²SCAN+rVV10", "program": "dft", "known_error": "These runs use's own PAW data, which differ from the ground state's."}, "notes": ["The gradients are for atoms at rest. Vzz is the tensor's principal value of largest size. A coupling is the size of eQVzz/h, for the isotope's tabulated quadrupole moment Q (Stone, IAEA, INDC(NDS)-0833, 2021). A site's number counts its element's sites in the structure's order.", "Spin–orbit coupling is left out, which can move the gradients at and beside Hg. In our tests it moved some heavy elements' by next to nothing, and Bi's in Bi₂Se₃ by over half.", "We haven't compared a gradient at Hg with measurement, so the known error doesn't cover it.", "The remaining notes are on the crystal's structure and ground state.", "The gap of a halide in r²SCAN+rVV10 is typically 25 to 35% too narrow, by our tests."], "structure": {"cell": {"a": 6.654, "b": 11.526, "c": 11.838, "beta": 100.79}, "sites": [["Hg", "2a", 0, 0, 0], ["Cd", "2d", 0, 0.5, 0.5], ["Cd", "4g", 0, 0.3333, 0], ["Cd", "4h", 0, 0.1665, 0.5], ["Cl", "4i", 0.1255, 0, 0.3766], ["Cl", "4i", 0.2972, 0, 0.8751], ["Cl", "8j", 0.1257, 0.3334, 0.3771], ["Cl", "8j", 0.2111, 0.1695, 0.1249]], "relaxed_in": "r²SCAN+rVV10", "starting_structure": "a calculated one from the Alexandria database"}, "values": {"sites": {"Hg": {"Vzz_1e21_V_per_m2": 4.28, "asymmetry": 0.02, "Vzz_axis": "at 57° to its shortest bond (to Cl)", "isotope": "201Hg", "quadrupole_coupling_size_MHz": 40.1, "highest_NQR_line_MHz": 20.0}, "Cd1": {"Vzz_1e21_V_per_m2": 2.07, "asymmetry": 0.07}, "Cd2": {"Vzz_1e21_V_per_m2": 1.57, "asymmetry": 0.01}, "Cd3": {"Vzz_1e21_V_per_m2": 2.07, "asymmetry": 0.04}, "Cl1": {"Vzz_1e21_V_per_m2": -3.02, "asymmetry": 0.0, "isotope": "35Cl", "quadrupole_coupling_size_MHz": 5.97, "highest_NQR_line_MHz": 2.99}, "Cl2": {"Vzz_1e21_V_per_m2": -3.3, "asymmetry": 0.64, "isotope": "35Cl", "quadrupole_coupling_size_MHz": 6.52, "highest_NQR_line_MHz": 3.48}, "Cl3": {"Vzz_1e21_V_per_m2": -3.1, "asymmetry": 0.0, "isotope": "35Cl", "quadrupole_coupling_size_MHz": 6.13, "highest_NQR_line_MHz": 3.07}, "Cl4": {"Vzz_1e21_V_per_m2": -3.28, "asymmetry": 0.63, "isotope": "35Cl", "quadrupole_coupling_size_MHz": 6.48, "highest_NQR_line_MHz": 3.45}}}, "ground_state": {"method": "r²SCAN+rVV10", "program": "dft", "energy_above_hull_meV_per_atom": 6, "magnetic_order": "none"}, "run_times": {"this_property": ["r²SCAN+rVV10 single point with electric field gradients (18 atoms, 96 k-points): 90 s on 4 vCPUs (Intel Xeon)."]}}